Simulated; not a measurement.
{"title": "A matched pair for the selective deposition of Mo: MoCl₅, with aniline as the inhibitor, on Rh(111) and on SiO₂", "precursor": "MoCl₅ [molybdenum pentachloride]", "inhibitor": "aniline", "series": ["Selective deposition: MoCl₅ [molybdenum pentachloride], after aniline, on two surfaces. The first is each member in turn, and the second is amorphous SiO₂ with 4.1 OH per nm²"], "method": "Plane-wave PAW DFT, on periodic slabs. Learned potentials quenched any glass and proposed the poses and paths, and r²SCAN+rVV10 refined the lowest, so it gives the structures, bond lengths and charges. The other functionals' energies are single points on those structures, with hybrids only where the slab has a gap. A lower pose or path may exist, and only a few sorts of first reaction were searched. On a layer those were up to three sorts at what is left of the surface, and one attack on the inhibitor.", "known_errors": "Such calculations failed our test of whether they predict a measured selectivity. A kinetic rule, which we fixed beforehand, turned their energies into a call of growth on one surface, on the other, or with no selectivity. It was right for 22 of 50 published cases (44%), where always saying “no selectivity” is right for 25. Of the 25 selective cases it got 6 and had 3 backwards, and it called 9 of the other 25 selective. Where all the functionals agreed it was right for 19 of 38. On 24 further cases it got 11, as does that same guess. This tests the slabs, the energies and that rule together, and says nothing of any one energy's accuracy. The simpler comparisons of rates that are given here weren't tested themselves, and neither they nor the methods' agreement should be read as a forecast of whether or where a film grows. Each surface is one small, ideal patch, which is taken to stay as it is. A rate is that of the most reactive site that was found, however scarce, so a face with few such sites can seem as reactive as one with many. Steps, grain boundaries, dirt, later reactions, the precursor's decomposition in the gas and the growth of nuclei are left out, so a ratio of first steps' rates isn't a film's selectivity. This method's transition states missed our check against measurements: r²SCAN+rVV10 put 18 of 19, mostly of small molecules on silicon and metals, lower against the gas than experiments do, and was off by 0.38 eV on average (76% of their mean size, or 3.7 decades in a rate at 250 °C), and rev-vdW-DF2 by 0.30 eV (59%). A second check judged r²SCAN+rVV10's mean errors by pass marks that we fixed beforehand. Its measurements are mostly of small molecules, and its desorptions mostly of weakly bound ones, near 200 K. The 55 free-energy barriers to desorption from metals were 22% off, mostly too high, which passes, but is no better than guessing one value for all (rev-vdW-DF2 was 30% off, mostly too low, and misses). Without Au and Ag r²SCAN+rVV10's error is 32%, which would miss. The 31 on bare oxides and graphite were 18% off, which passes (rev-vdW-DF2 was 29% off, and misses). The 20 prefactors of desorption were 1.5 decades off, mostly too high, which only just passes, but is no better than guessing one value for all. The 16 free-energy barriers to a first reaction on metals were 26% off, mostly too low, which misses (rev-vdW-DF2 was 26% off, mostly too low, and misses). The 14 free-energy barriers to a layer's decomposition on metals were 51% off, mostly too high, which misses, and is no better than guessing one value for all (rev-vdW-DF2 was 50% off, and misses). The worst was four times too high, in a perfect layer that left its fragments no free site, and 3 more layers gave no value. The 10 chances that a precursor reacts at a collision were 4.2 decades off, too high in 8, which misses, and is no better than guessing one value for all (rev-vdW-DF2 was 4.0 decades off, too high in 8, and misses). About half of those references are our estimates from the dose that saturates a face, whereas the calculation is for its best site. The 12 chances that H₂ or CH₄ reacts at a collision with a metal were 1.6 decades off, too high in 12, which passes (rev-vdW-DF2 was 1.0 decades off, too high in 10, and passes). The 43 full layers' densities were 27% off, which misses. On metals the outcome was right for 42 of 43 molecules that react on heating, and 18 of 27 that leave whole, which misses. Another 5 of its slowest cases hadn't ended. No rate was checked for a precursor of Mo, Ru or Hf, on a native oxide, or for any precursor on a layer. The SiO₂ slab isn't in its lowest form. The values here count from the slab as it was prepared, unless they say otherwise.", "definitions": "Energies are electronic ones, in eV, with no zero-point term. A binding energy, a top and a reaction energy count from the surface and the molecule apart, and are negative where they lie lower. A reaction's top is its highest saddle, or what stands in for one, and its products may lie higher still. Its barrier is that top above the whole molecule's bound state, as it's given. No barrier was searched between that state and the gas or a path's start, so the desorption barrier is taken as the binding's size. A reaction's values are those of the site where its path was followed, and its product may lie lower at another. A table of the fastest reaction's rates takes each method's own fastest at each temperature. But on a layer each reaction's way in from the gas was followed too, and gives the top where it's the harder step. A star marks what is bound to the surface, and ·H a molecule or ligand that has taken up a hydrogen.", "rates": {"about": "Rates are by transition-state theory, from each named method's energies on r²SCAN+rVV10's structures, with a value for each temperature. The spread is the range of the methods' logarithms. rev-vdW-DF2 and optB88-vdW are close kin, so their agreement shows little. Gases are ideal, with their translation, rigid rotation, symmetry number and spin. Calculated vibrations are r²SCAN+rVV10's harmonic ones, of the whole molecule and of the surface's light atoms that it engages. A small imaginary one counts as real, and any under 50 cm⁻¹ is raised to that. Vibrations from the clean face are r²SCAN+rVV10's harmonic ones for the same sort of state without the inhibitor, so they leave out any entropy that crowding takes. Estimated vibrations come from a rule of ours, which turns a gas's rigid motions into soft vibrations and is fitted to calculated ones, so their prefactors are only typical ones. On 919 calculated states, most of them outside that fit, it misses the free energy's thermal part by 12% on average (about 13-fold in a rate at 280 °C), and by far more with bulky ligands, so it's shifted to match a like calculated state where there is one. Every site is taken to cover 0.2 nm², to match the calculated one, to ignore its neighbours and to trap each molecule that strikes it while it's empty. Desorption follows from that by detailed balance. “At once” marks a constant over kT/h, about 10¹³ s⁻¹, where this theory fails and no spread is given. A reaction's rate is how fast an unreacted site is converted for good, if that were its only reaction. A product can fall back until its by-product leaves, or until a further step uses it up, which is assumed to take a second. Only the time that a site spends unreacted is counted, so a rate can exceed that step's. A reaction with no barrier, whose product lies below the bound molecule, is taken straight from the gas, with no wait as that molecule, so its rate is an upper limit. An H atom that splits off an arriving molecule on a metal is assumed not to return. The rate includes the wait for a molecule, so it can't exceed the collisions, and methods that all reach that limit may still differ on the barrier. Tunnelling, other conformers and a weakly bound molecule's free gliding are left out, so the spread isn't the whole error. These are single steps on an ideal face, and not rates of growth.", "celsius": [250, 400, 550], "pressures_Pa": {"precursor": 10, "inhibitor": 100}}, "surfaces": {"Rh(111)": {"is": "bare Rh(111)", "note": "In r²SCAN+rVV10 this slab is slightly lower with weak magnetic moments, which are probably an artefact of the functional.", "work_function_eV": {"r²SCAN+rVV10": 5.22}}, "SiO₂": {"is": "amorphous SiO₂ with 4.1 OH per nm²", "note": "This is one patch of 1.5 nm² of one glass, whose sites differ from each other and from other patches'. It has strained small rings, and hollows about 5 Å deep.", "slab's_band_edges_from_the_vacuum_eV": {"r²SCAN+rVV10": {"highest_filled": -8.15, "lowest_empty": -1.93}, "HSE06-D3(BJ)": {"highest_filled": -9.09, "lowest_empty": -1.75}}}}, "precursor_on_the_clean_surfaces": {"Rh(111)": {"cell": "0.99 nm², 64 atoms before the gas, 3×3 k-points and 510 eV", "whole_molecule": {"held_by": "3 bonds between its Mo and the face's Rh and 6 bonds between its Cl and the face's Rh", "shortest_distances_Å": {"its Mo to the face's Rh": 2.43, "its Cl to the face's Rh": 2.36}, "its_most_stretched_bond": "Mo–Cl, by 16%", "bader_charge_of_the_bound_molecule_e": -0.73, "binding_energy_eV": {"r²SCAN+rVV10": -5.09, "rev-vdW-DF2": -4.32, "optB88-vdW": -4.23, "spread": "0.86 eV (17%)"}, "vibrations": "calculated", "desorption": {"log10_prefactor_per_second_at_400_C": 18.0, "log10_rate_constant_per_second": {"r²SCAN+rVV10": [-29.8, -19.1, -12.4], "rev-vdW-DF2": [-22.4, -13.4, -7.7], "optB88-vdW": [-21.5, -12.7, -7.1], "spread": [8.3, 6.4, 5.3]}}}, "fastest_reaction_by_r²SCAN+rVV10_at_400_C": {"equation": "MoCl₅ → MoCl₄* + Cl*", "doubts": ["Some of these results are doubtful; see the notes after them."], "sort": "scission of its Mo–Cl bond", "lengths_at_its_top_Å": {"Mo–Cl, parting": 3.23}, "bader_charge_of_the_gas's_atoms_at_its_end_e": -0.96, "reaction_energy_eV": {"r²SCAN+rVV10": -5.43, "rev-vdW-DF2": -4.59, "optB88-vdW": -4.5, "spread": "0.93 eV (17%)"}, "vibrations": "calculated", "log10_prefactor_per_second_at_400_C": 12.8, "notes_on_the_results": {"doubts": ["By r²SCAN+rVV10 at 400 °C its product mostly falls back, so its rate rests on the assumed further step, and would be higher if that is quicker, as when its parts move apart on the metal or one of them desorbs.", "Its reaction energy is that of a lower form of the product, to which no way was calculated."]}}}, "SiO₂": {"cell": "1.45 nm², 101 atoms before the gas, 1×1 k-points and 540 eV", "whole_molecule": {"held_by": "1 bond between its Mo and the face's O and 1 hydrogen bond between its Cl and the face's H", "shortest_distances_Å": {"its Mo to the face's O": 2.28, "its Cl to the face's H": 2.11}, "bader_charge_of_the_bound_molecule_e": -0.04, "binding_energy_eV": {"r²SCAN+rVV10": -1.08, "rev-vdW-DF2": -0.9, "optB88-vdW": -1.18, "HSE06-D3(BJ)": -1.15, "spread": "0.28 eV (26%)"}, "vibrations": "calculated", "desorption": {"log10_prefactor_per_second_at_400_C": 17.6, "log10_rate_constant_per_second": {"r²SCAN+rVV10": [8.3, 10.4, 11.7], "rev-vdW-DF2": [10.0, 11.7, 12.8], "optB88-vdW": [7.4, 9.7, 11.1], "HSE06-D3(BJ)": [7.6, 9.9, 11.3], "spread": [2.6, 2.0, 1.7]}}}, "fastest_reaction_by_r²SCAN+rVV10_at_400_C": {"equation": "O–H* + MoCl₅ → O–MoCl₄* + HCl", "doubts": ["Some of these results are doubtful; see the notes after them."], "sort": "exchange of its Cl with the face's O–H", "lengths_at_its_top_Å": {"O–H, parting": 1.83, "H–Cl, forming": 1.31, "Mo–O, forming": 1.96}, "reaction_energy_with_the_by_product_in_the_gas_eV": {"r²SCAN+rVV10": -0.2, "rev-vdW-DF2": -0.15, "optB88-vdW": -0.4, "HSE06-D3(BJ)": -0.35, "spread": "0.25 eV (125%)"}, "the_same_with_the_product_settled_to_a_lower_form_which_the_rates_do_not_use_eV": {"r²SCAN+rVV10": -0.67, "rev-vdW-DF2": -0.5, "optB88-vdW": -0.65, "HSE06-D3(BJ)": -0.72, "spread": "0.22 eV (33%)"}, "desorption_barrier_of_the_by_product_eV": {"r²SCAN+rVV10": 0.34, "rev-vdW-DF2": 0.31, "optB88-vdW": 0.4, "HSE06-D3(BJ)": 0.37, "spread": "0.09 eV (26%)"}, "vibrations": "calculated", "log10_prefactor_per_second_at_400_C": 13.3, "notes_on_the_results": {"doubts": ["Another proposed path, which might be lower, came to nothing in DFT."]}}, "other_reactions": [{"equation": "MoCl₅ → MoCl₄* + Cl*", "no_result": "DFT followed it, but its top, its product or its rate was unsound, so its values are left out. As calculated it wasn't clearly faster than those that are given, though it might be."}]}}, "inhibitor_on_the_clean_surfaces": {"Rh(111)": {"cell": "0.99 nm², 64 atoms before the gas, 3×3 k-points and 510 eV", "whole_molecule": {"held_by": "6 bonds between its C and the face's Rh and 1 bond between its N and the face's Rh", "shortest_distances_Å": {"its C to the face's Rh": 2.13, "its N to the face's Rh": 2.18}, "its_most_stretched_bond": "C–C, by 6%", "bader_charge_of_the_bound_molecule_e": -0.12, "binding_energy_eV": {"r²SCAN+rVV10": -3.25, "rev-vdW-DF2": -2.84, "optB88-vdW": -2.62, "spread": "0.63 eV (19%)"}, "vibrations": "calculated", "desorption": {"log10_prefactor_per_second_at_400_C": 19.5, "log10_rate_constant_per_second": {"r²SCAN+rVV10": [-11.2, -4.3, 0.0], "rev-vdW-DF2": [-7.4, -1.3, 2.4], "optB88-vdW": [-5.2, 0.4, 3.8], "spread": [6.0, 4.7, 3.8]}}}, "fastest_reaction_by_r²SCAN+rVV10_at_400_C": {"equation": "aniline → NHPh* + H*, by N–H scission", "doubts": ["Some of these results are doubtful; see the notes after them."], "sort": "scission of its N–H bond", "lengths_at_its_top_Å": {"N–H, parting": 1.45}, "bader_charge_of_the_gas's_atoms_at_its_end_e": -0.68, "reaction_energy_eV": {"r²SCAN+rVV10": -2.97, "rev-vdW-DF2": -2.53, "optB88-vdW": -2.24, "spread": "0.73 eV (25%)"}, "vibrations": "calculated", "log10_prefactor_per_second_at_400_C": 13.8, "notes_on_the_results": {"doubts": ["By r²SCAN+rVV10 at 400 °C its H could return within a second, so its rate holds only if that H is carried off.", "Its reaction energy is that of a lower form of the product, to which no way was calculated."]}}, "other_reactions": [{"equation": "aniline → C₆H₆N* + H*, by C–H scission", "r²SCAN+rVV10": {"reaction_energy_eV": -2.56}}]}, "SiO₂": {"cell": "1.45 nm², 101 atoms before the gas, 1×1 k-points and 540 eV", "whole_molecule": {"held_by": "1 hydrogen bond between its N and the face's H", "shortest_distances_Å": {"its N to the face's H": 1.73}, "bader_charge_of_the_bound_molecule_e": 0.11, "binding_energy_eV": {"r²SCAN+rVV10": -1.13, "rev-vdW-DF2": -1.03, "optB88-vdW": -1.3, "HSE06-D3(BJ)": -1.16, "ωB97M-V": -1.17, "spread": "0.27 eV (24%)"}, "vibrations": "calculated", "desorption": {"log10_prefactor_per_second_at_400_C": 17.1, "log10_rate_constant_per_second": {"r²SCAN+rVV10": [7.5, 9.6, 11.0], "rev-vdW-DF2": [8.5, 10.4, 11.6], "optB88-vdW": [5.8, 8.4, 9.9], "HSE06-D3(BJ)": [7.2, 9.4, 10.8], "ωB97M-V": [7.1, 9.4, 10.8], "spread": [2.7, 2.0, 1.7]}}}, "fastest_reaction_by_r²SCAN+rVV10_at_400_C": {"equation": "OH* + aniline → NHPh* + H₂O", "doubts": ["Some of these results are doubtful; see the notes after them."], "sort": "condensation of its N–H with the face's O–H group", "lengths_at_its_top_Å": {"N–H, parting": 1.34, "O–H, parting": 1.34, "Si–N, forming": 1.85, "H–O, forming": 1.18}, "desorption_barrier_of_the_by_product_eV": {"r²SCAN+rVV10": 0.5, "rev-vdW-DF2": 0.38, "optB88-vdW": 0.46, "HSE06-D3(BJ)": 0.39, "ωB97M-V": 0.47, "spread": "0.12 eV (24%)"}, "vibrations": "calculated", "log10_prefactor_per_second_at_400_C": 11.8, "notes_on_the_results": {"doubts": ["An approximate top stands in for its transition state, so its rate is rough.", "Its top is a saddle that a separate search of ours found, and wasn't converged again here."]}}, "other_reactions": [{"equation": "aniline → NHPh* + H*, by N–H scission, opening one of the face's Si–O bonds", "r²SCAN+rVV10": {"reaction_energy_eV": -0.46}, "notes_on_the_results": {"doubts": ["At 400 °C its product mostly falls back."]}}]}}, "inhibitor_layers": {"Rh(111)": {"form": "a layer of C₆H₆N from aniline, held by C–Rh and N–Rh bonds (aniline → C₆H₆N* + ½ H₂)", "molecules_in_the_cell": 3, "molecules_per_nm2": 3.0, "height_Å": 3.9, "bonds_to_the_face": {"N–Rh": {"for_each_molecule": 1.3, "mean_Å": 2.13}, "C–Rh": {"for_each_molecule": 3.7, "mean_Å": 2.18}}, "share_of_the_face_hidden_from_above": 0.91, "widest_opening_from_above_Å": 2.0, "widest_opening_with_one_missing_Å": 4.1, "energy_of_adding_the_first_eV": {"r²SCAN+rVV10": -2.34, "rev-vdW-DF2": -2.06, "optB88-vdW": -1.89, "spread": "0.45 eV (19%)"}}, "SiO₂": {"form": "a layer of C₆H₆N from aniline, held by N–Si bonds, in place of some of the face's OH (aniline + OH* → C₆H₆N* + H₂O)", "molecules_in_the_cell": 5, "molecules_per_nm2": 3.4, "height_Å": 3.9, "bonds_to_the_face": {"N–Si": {"mean_Å": 1.7}}, "hydrogen_bonds": {"the face's O–H to its N": {"for_each_molecule": 0.2, "mean_Å": 1.78}, "its N–H to the face's O": {"for_each_molecule": 0.2, "mean_Å": 2.17}}, "share_of_the_face_hidden_from_above": 0.81, "widest_opening_from_above_Å": 3.2, "widest_opening_with_one_missing_Å": 4.3, "energy_of_adding_the_first_eV": {"r²SCAN+rVV10": 0.11, "rev-vdW-DF2": 0.12, "optB88-vdW": -0.07, "HSE06-D3(BJ)": -0.05, "ωB97M-V": 0.0, "spread": "0.19 eV (173%)"}, "notes_on_the_results": {"doubts": ["By r²SCAN+rVV10 this form wouldn't be taken up in 100 s at 100 Pa and then stay for a second, between 100 and 300 °C, so the layer may not form.", "At 200 °C, with the inhibitor at 100 Pa and what it gives off at 0.1 Pa, this layer's free energy is about 0.4 eV a cell above that of a layer of 1 molecule, by r²SCAN+rVV10 and a lone molecule's thermal terms. So it would fill only with more of the inhibitor, or less of that gas."]}}}, "precursor_on_a_full_layer": {"SiO₂": "It wasn't calculated, since this layer isn't shown to stay at any of these temperatures, by any of the methods."}, "precursor_on_a_layer_with_one_molecule_missing": {"Rh(111)": {"cell": "0.99 nm², with 90 atoms in the slab and its layer, 2×2 k-points and a cutoff of 510 eV", "not_searched": ["No further reaction was searched, since in the learned potential the precursor reacts freely with the face itself."], "whole_molecule": {"held_by": "bonding of its Cl to the face's Rh, bonding of its Mo to an inhibitor's N and hydrogen bonding of its Cl to an inhibitor's H", "shortest_distances_Å": {"its Mo to an inhibitor's N": 2.26, "its Cl to the face's Rh": 2.37}, "height_of_its_Mo_above_the_undisturbed_layer's_highest_heavy_atom_Å": 1.5, "bader_charge_of_the_bound_molecule_e": -0.88, "binding_energy_eV": {"r²SCAN+rVV10": -3.18, "rev-vdW-DF2": -2.49, "optB88-vdW": -2.66, "spread": "0.69 eV (22%)"}, "vibrations": "estimated", "desorption": {"log10_prefactor_per_second_at_400_C": 18.4, "log10_rate_constant_per_second": {"r²SCAN+rVV10": [-11.5, -4.8, -0.6], "rev-vdW-DF2": [-4.9, 0.3, 3.6], "optB88-vdW": [-6.5, -0.9, 2.6], "spread": [6.6, 5.1, 4.2]}}}, "fastest_reaction_by_r²SCAN+rVV10_at_400_C": {"equation": "MoCl₅ → its products* (Mo–Cl parted)", "doubts": ["Some of these results are doubtful; see the notes after them."], "sort": "the reaction of a pose as DFT relaxed it", "reaction_energy_eV": {"r²SCAN+rVV10": -3.51, "rev-vdW-DF2": -3.01, "optB88-vdW": -3.2, "spread": "0.50 eV (14%)"}, "vibrations": "estimated", "notes_on_the_results": {"doubts": ["No barrier was found on the path to its product, so its rate is an upper limit.", "That nothing hinders its way from the gas is the learned potential's finding alone.", "The search moved inhibitors by up to 2.6 Å across the face, and the energies include that. No barrier to those moves was calculated, so the layer may block more than this shows."]}}, "other_reactions": [{"equation": "MoCl₅ → MoCl₄* + Cl*", "doubts": ["Some of these results are doubtful; see the notes after them."], "r²SCAN+rVV10": {"reaction_energy_eV": -3.48}, "notes_on_the_results": {"doubts": ["At 400 °C its product mostly falls back.", "The search moved inhibitors by up to 2.5 Å across the face, and the energies include that. No barrier to those moves was calculated, so the layer may block more than this shows.", "Other bonds changed too, or an inhibitor was pushed up, and the energies include that."]}}]}, "SiO₂": "It wasn't calculated, since this layer isn't shown to stay at any of these temperatures, by any of the methods."}, "run_times": {"about": "Measured hours of all the calculations that this pair draws on, most of which other records share. A card is a GPU.", "programs": ["dft", "dft", "PET-MAD-S 1.6.0", "simple-dftd3 1.7"], "r²SCAN+rVV10": {"core_hours": 1359.1}, "rev-vdW-DF2": {"core_hours": 74.64}, "optB88-vdW": {"core_hours": 62.58}, "HSE06-D3(BJ)": {"core_hours": 4.04, "card_hours": 0.14}, "ωB97M-V": {"core_hours": 6.77, "card_hours": 0.16}, "searches, and other runs": {"core_hours": 232.58, "card_hours": 0.17}}}